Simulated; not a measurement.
{"formula": "C10H10MnN4O10", "space_group": "P2_1/c", "property": "Bader charges", "method": {"name": "r²SCAN+rVV10, with Bader's analysis of the density", "program": "our DFT code", "known_error": "In our tests on over 100 crystals, our DFT code's and VASP's mean charges of an element differed by 0.01 e in the median, and by about 0.3 e at most, in perchlorates, where our DFT code's match a calculation with all the electrons."}, "notes": ["Sites are numbered by element in the order of the structure's list, and are given only where an element's atoms differ by 0.05 e or more.", "A Bader charge is not an oxidation state: in a salt it's usually smaller, and in an alloy it also counts how the atoms share the space.", "Our own script averages the atoms' charges, and gives any maximum of the density on a bond between two like atoms of a non-metal or metalloid to those atoms.", "The remaining notes are on the crystal's structure and ground state.", "Without a U, the gap in r²SCAN+rVV10 of a compound with moments on an open d shell can be several times too narrow.", "r²SCAN+rVV10 can choose the wrong magnetic order, or give one to a crystal that really has none."], "caution": "The crystal's structure or ground state is in some doubt; see the notes after the results.", "values": {"mean_charges_e": {"Mn": 1.57, "C": 1.1, "O": -1.26, "N": -1.33, "H": 0.53}, "charges_of_unlike_sites_e": {"C1": 0.45, "C2": 0.46, "C3": 1.12, "C4": 1.72, "C5": 1.74, "O1": -1.29, "O2": -1.22, "O3": -1.26, "O4": -1.27, "O5": -1.24, "H1": 0.64, "H2": 0.55, "H3": 0.64, "H4": 0.66, "H5": 0.18}, "mean_basin_volumes_Å3": {"Mn": 10.5, "C": 7.1, "O": 16.6, "N": 13.4, "H": 2.5}}, "structure": {"cell": {"a": 4.879, "b": 22.874, "c": 6.34, "beta": 111.04}, "sites": [["Mn", "2a", 0, 0, 0], ["C", "4e", 0.1153, 0.1715, 0.2709], ["C", "4e", 0.163, 0.1127, 0.2446], ["C", "4e", 0.2794, 0.6322, 0.4768], ["C", "4e", 0.3006, 0.2194, 0.3971], ["C", "4e", 0.4284, 0.0764, 0.3417], ["O", "4e", 0.1519, 0.0432, 0.7524], ["O", "4e", 0.2145, 0.2302, 0.8772], ["O", "4e", 0.3452, 0.5986, 0.0125], ["O", "4e", 0.4126, 0.0247, 0.2689], ["O", "4e", 0.43, 0.7054, 0.9679], ["N", "4e", 0.0859, 0.5891, 0.4106], ["N", "4e", 0.165, 0.6821, 0.3704], ["H", "4e", -0.014, 0.0593, 0.627], ["H", "4e", 0.2603, 0.7226, 0.3969], ["H", "4e", 0.2795, 0.0191, 0.6985], ["H", "4e", 0.384, 0.6614, 0.977], ["H", "4e", 0.5009, 0.6284, 0.5969]], "relaxed_in": "r²SCAN+rVV10", "starting_structure": "a measured one from the Crystallography Open Database"}, "ground_state": {"method": "r²SCAN+rVV10", "program": "our DFT code", "energy_above_hull_meV_per_atom": 120, "magnetic_order": "ferromagnetic", "kind_of_order_is_decided_in_this_method": false}, "notes_on_the_results": {"notes": ["The remaining notes are on the crystal's structure and ground state.", "Its volume ends 7% smaller than in the measured structure from which it began. The calculation leaves out thermal and zero-point expansion.", "The magnetic order is undecided, since the lowest states are too close to rank with confidence."]}, "run_times": {"this_property": ["Our DFT code, r²SCAN+rVV10 single point with Bader charges (70 atoms, 60 k-points, spin-polarised): 3.6 min on 16 vCPUs (Intel Xeon)."]}}